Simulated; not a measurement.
{"formula": "Ba2Ag4InGe3", "space_group": "P-4m2", "property": "orbital make-up of the electronic states", "method": {"name": "r²SCAN, with Löwdin's projections of the states", "program": "our DFT code", "known_error": "In our tests on 61 crystals, our DFT code and VASP agreed within 0.05 eV on a centre and 1 point on a share nine times in ten, but another choice of orbitals often changes a share by 10 to 60% of itself, and typically moves a centre by 0.1 eV, or by 0.3 for an early metal's d and 0.7 for a metal's p."}, "notes": ["Our DFT code projects the states on free atoms' orbitals, made orthogonal by Löwdin's method, and our own script averages over energy, so counts and shares are approximate.", "A shell's centre is the mean energy of the middle 80% of its filled states, over all its element's atoms, and its marks are the means around their 10% and 90% points. Its count includes its share of the bonds, so a formally empty shell has one too.", "Energies are from the Fermi level, and states are counted down to −12 eV, or −17 for Ba 5p, In 5s, In 5p, Ge 4s and Ge 4p. A shell may have gaps between its marks, so its centre is a mean and needn't be a level. Weight in a distant band can pull a mark far out, and the centre too.", "Densities of states are of both spins, and are converged to about 5%, except beside narrow peaks and in dips. Those at the Fermi level are averaged over about 0.1 eV, so beside a steep edge they take in its tail.", "The rest of the states lies in shells that aren't named, such as most elements' outer s, or in no orbital, as between the atoms. Most metals' empty p shells aren't projected on, so their neighbours' counts and shares take in part of that weight.", "The empty d shell of Ba is projected on for the shares, and not for the counts.", "The d shell of Ba is wide enough to take in part of the neighbours' states, so its weight at the Fermi level can be too high.", "These states are calculated without spin–orbit coupling, which would split Ba 5p and In 5p."], "structure": {"cell": {"a": 4.604, "c": 11.288}, "sites": [["Ba", "2g", 0, 0.5, 0.239], ["Ag", "1a", 0, 0, 0], ["Ag", "1b", 0.5, 0.5, 0], ["Ag", "2g", 0, 0.5, 0.6403], ["In", "1c", 0.5, 0.5, 0.5], ["Ge", "1d", 0, 0, 0.5], ["Ge", "2g", 0, 0.5, 0.8753]], "relaxed_in": "r²SCAN", "starting_structure": "a calculated one from the Alexandria database"}, "values": {"filled_shells": {"Ba 5p": {"electrons_per_atom": 6.0, "centre_eV": -13.41, "lower_mark_eV": -13.5, "upper_mark_eV": -12.8}, "Ag 4d": {"electrons_per_atom": 9.8, "centre_eV": -4.97, "lower_mark_eV": -5.6, "upper_mark_eV": -4.1}, "In 5s": {"electrons_per_atom": 1.4, "centre_eV": -5.29, "lower_mark_eV": -7.9, "upper_mark_eV": -1.6}, "In 5p": {"electrons_per_atom": 2.3, "centre_eV": -2.65, "lower_mark_eV": -8.2, "upper_mark_eV": -0.3}, "Ge 4s": {"electrons_per_atom": 1.7, "centre_eV": -8.17, "lower_mark_eV": -9.3, "upper_mark_eV": -2.9}, "Ge 4p": {"electrons_per_atom": 3.4, "centre_eV": -2.19, "lower_mark_eV": -5.5, "upper_mark_eV": -0.3}}, "states_at_the_fermi_level_per_eV_per_atom": 0.46, "mean_states_per_eV_per_atom_in_ranges_from_the_fermi_level": {"−1.5 to 0 eV": 0.53, "−0.3 to 0 eV": 0.53, "0 to 0.3 eV": 0.44, "0 to 1.5 eV": 0.33}, "shares_at_the_fermi_level_percent": {"Ge 4p": 46, "Ba 5d": 22, "In 5p": 12, "Ag 4d": 8, "Ge 4s": 2, "In 5s": 2, "the rest": 8}, "states_at_the_fermi_level_per_eV_per_atom_of_its_element": {"Ba 5d": 0.51, "Ag 4d": 0.095, "In 5s": 0.084, "In 5p": 0.56, "Ge 4s": 0.033, "Ge 4p": 0.71}}, "ground_state": {"method": "r²SCAN", "program": "our DFT code", "energy_above_hull_meV_per_atom": 86, "magnetic_order": "none"}, "notes_on_the_results": {"notes": ["Within 1.5 eV of the Fermi level the density of states, per eV and atom and averaged over about 0.1 eV, is highest (0.63) at −0.80 eV. It stays above half of that from −2.48 to +0.72 eV, which reaches beyond those 1.5 eV. Within 1.5 eV of the Fermi level it is lowest (0.080) at +1.45 eV."]}, "run_times": {"this_property": ["Our DFT code, r²SCAN single point with density of states, 2 runs (10 atoms, 256 k-points, 1,176-point k-mesh for the density of states): 42 to 43 s each on 16 vCPUs (AMD EPYC).", "Of these, the runs added for the analysis of the shells (methods run: r²SCAN) used 11 vCPU-minutes.", "Of these, the runs added for the analysis of the Fermi level (methods run: r²SCAN) used 11 vCPU-minutes.", "A calculation may also rest on runs that weren't added for it."]}}